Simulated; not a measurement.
{"formula": "CaRh2As2", "space_group": "P4/nmm", "property": "relaxed structure and formation energy", "method": {"name": "r²SCAN", "program": "dft", "known_error": "On compounds other than oxides and halides in our tests, it missed measured formation enthalpies by 0.06 eV per atom and volumes by 1.6% on average. Its competing phases and elements may have used any of our builds. Put on one zero, their energies agreed within 0.13 meV per atom in nine of ten, but about one magnetic run in fifty ended in another state."}, "notes": ["A learned potential took the relaxation's first steps, and DFT finished it. No distortion of lower symmetry was looked for, except any that an order of spins or orbitals brings, so the crystal may be unstable against one.", "The hull is built from a list of measured and predicted phases of these elements, in the same method. Most of those were relaxed by a learned potential and then loosely by DFT, which in a few left the potential's cell as it was.", "In our tests the cohesive energies of 22 transition metals missed by 0.4 eV per atom on average, and a compound carries its elements' errors in proportion.", "The states at the Fermi level are averaged over about 0.1 eV.", "A label such as Rh1 counts that element's sites, in the structure's order.", "The formation energy is relative to fcc Ca, fcc Rh and black As (not its usual form)."], "values": {"formation_energy_eV_per_atom": -0.839, "energy_above_hull_meV_per_atom": 41, "cohesive_energy_eV_per_atom": 4.58, "band_gap_eV": 0.0, "states_at_fermi_level_per_eV_per_atom": 0.52, "unenhanced_sommerfeld_coefficient_mJ_per_K2_per_mol_of_atoms": 1.22, "density_g_per_cm3": 7.34, "volume_Å3_per_atom": 17.9, "magnetic_order": "none", "dimensions_of_bonding": 3, "is_polar": false, "nearest_neighbours_Å": {"Rh–As": 2.42, "Ca–As": 3.22}, "neighbours": {"Ca": "8 As (4 at 3.22 and 4 at 3.23 Å) and 4 Rh at 3.23 Å", "Rh1": "4 As at 2.51 Å and 4 Rh at 2.99 Å [RhAs₄ tetrahedron, angles 107 to 115°]", "Rh2": "5 As (1 at 2.42 and 4 at 2.45 Å) [distorted RhAs₅ square pyramid]", "As1": "4 Rh at 2.45 Å and 4 Ca at 3.22 Å", "As2": "5 Rh (1 at 2.42 and 4 at 2.51 Å) and 4 Ca at 3.23 Å"}, "lowest_mixture_of_other_formulas": [{"formula": "Ca5Rh19As12", "space_group": "P-62m", "share_of_atoms": 0.697, "formation_energy_eV_per_atom": -0.804, "structure_is_by_analogy": true}, {"formula": "CaAs", "space_group": "P-62m", "share_of_atoms": 0.206, "formation_energy_eV_per_atom": -1.288, "structure_is_from": "the Materials Project"}, {"formula": "RhAs2", "space_group": "P2_1/c", "share_of_atoms": 0.097, "formation_energy_eV_per_atom": -0.568, "structure_is_from": "the Materials Project"}], "energy_above_that_mixture_meV_per_atom": 41}, "structure": {"origin_choice": 2, "cell": {"a": 4.233, "c": 9.987}, "sites": [["Ca", "2c", 0.25, 0.25, 0.257], ["Rh", "2a", 0.75, 0.25, 0], ["Rh", "2c", 0.25, 0.25, 0.6227], ["As", "2b", 0.75, 0.25, 0.5], ["As", "2c", 0.25, 0.25, 0.8651]], "relaxed_in": "r²SCAN", "before_relaxation": {"source": "a calculated one from the Alexandria database", "space_group": "P4/nmm", "origin_choice": 2, "cell": {"a": 4.239, "c": 10.199}, "sites": [["Ca", "2c", 0.25, 0.25, 0.2555], ["Rh", "2a", 0.75, 0.25, 0], ["Rh", "2c", 0.25, 0.25, 0.6271], ["As", "2b", 0.75, 0.25, 0.5], ["As", "2c", 0.25, 0.25, 0.8657]]}}, "notes_on_the_results": {"notes": ["Through its 8 As, Ca shares faces with 4 Ca and 5 Rh, edges with 4 Ca and 4 Rh, and corners with 4 Ca and 12 Rh. Through its 4 As, Rh1 shares edges with 4 Ca and 4 Rh, and corners with 8 Ca and 8 Rh (Rh–As–Rh 115 to 122°). Through its 5 As, Rh2 shares faces with 5 Ca, edges with 4 Rh, and corners with 4 Ca and 8 Rh (Rh–As–Rh 120 to 122°).", "Another structure of this formula, one built by analogy with a form of SrRh₂As₂, in space group I4/mmm, lies 1 meV per atom above the crystal, which counts as a tie, and its volume is about 2% larger.", "No lower state came from starting with parallel or opposed spins."]}, "run_times": {"relaxation_and_ground_state": ["The learned potential PET-MAD, first guess at the structure, which DFT may not use (10 atoms): 11 s on 4 vCPUs (AMD EPYC).", "r²SCAN single point, 9 runs (10 atoms): from 10 s (196 k-points, light settings) to 21 s (196 k-points, spin-polarised, light settings) on 4 vCPUs (AMD EPYC), summing to 2.1 min.", "r²SCAN single point, 3 runs (20 atoms, spin-polarised, light settings): from 13 s (98 k-points) to 18 s (108 k-points) on 16 vCPUs (AMD EPYC), summing to 48 s.", "r²SCAN relaxation (10 atoms, 216 k-points, 5 steps): 24 s on 4 vCPUs (AMD EPYC).", "r²SCAN single point with band energies (10 atoms, 256 k-points, bands at 126 k-points): 11 s on 16 vCPUs (AMD EPYC).", "Together these used 27 vCPU-minutes."]}}